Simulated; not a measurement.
{"formula": "PdIr3Se8", "space_group": "C2/m", "property": "Bader charges", "method": {"name": "r²SCAN+rVV10, with Bader's analysis of the density", "program": "our DFT code", "known_error": "In our tests on over 100 crystals, our DFT code's and VASP's mean charges of an element differed by 0.01 e in the median, and by about 0.3 e at most, in perchlorates, where our DFT code's match a calculation with all the electrons."}, "notes": ["A Bader charge is not an oxidation state: in a salt it's usually smaller, and in an alloy it also counts how the atoms share the space.", "Our own script averages the atoms' charges, and gives any maximum of the density on a bond between two like atoms of a non-metal or metalloid to those atoms.", "Electrons between the atoms, as in an electride, count as an atom's unless the density has a maximum there.", "The values leave out spin–orbit coupling."], "structure": {"cell": {"a": 10.093, "b": 7.388, "c": 8.125, "beta": 128.06}, "sites": [["Pd", "2a", 0, 0, 0], ["Ir", "2b", 0, 0.5, 0], ["Ir", "4f", 0.25, 0.25, 0.5], ["Se", "4i", 0.0414, 0, 0.3414], ["Se", "4i", 0.4594, 0, 0.6644], ["Se", "8j", 0.2114, 0.2536, 0.1684]], "relaxed_in": "r²SCAN+rVV10", "starting_structure": "a calculated one from the Alexandria database"}, "values": {"mean_charges_e": {"Pd": 0.27, "Ir": 0.25, "Se": -0.13}, "mean_basin_volumes_Å3": {"Pd": 15.8, "Ir": 17.3, "Se": 21.4}}, "ground_state": {"method": "r²SCAN+rVV10", "program": "our DFT code", "energy_above_hull_meV_per_atom": 49, "magnetic_order": "none"}, "run_times": {"this_property": ["Our DFT code, r²SCAN+rVV10 single point with Bader charges (12 atoms, 384 k-points): 16 s on 16 vCPUs (AMD EPYC)."]}}